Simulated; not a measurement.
{"formula": "Nb2MoIr", "space_group": "P4/mmm", "property": "plasma frequency and Fermi velocity", "method": {"name": "r²SCAN", "program": "The DFT code and BoltzTraP2 26.3.1", "known_error": "In our tests on 28 metals, its plasma frequencies missed the measured ones by 13% in the median and were mostly too high, most of all in the magnets Fe and FeSn, at 1.7 and 2.6 times the measured."}, "notes": ["BoltzTraP2 interpolated the bands from 294 irreducible k-points. The sums over the Fermi surface are at 300 K, without spin–orbit coupling. The plasma frequency is Drude's, unscreened. All electrons are taken to have one mean free path λ, which isn't calculated. Correlations that make electrons heavier are left out."], "structure": {"cell": {"a": 4.46, "c": 3.295}, "sites": [["Nb", "2e", 0, 0.5, 0.5], ["Mo", "1a", 0, 0, 0], ["Ir", "1c", 0.5, 0.5, 0]], "relaxed_in": "r²SCAN", "starting_structure": "a calculated one from the Alexandria database"}, "values": {"plasma_frequency_eV": 5.73, "rms_fermi_velocity_1e5_m_per_s": 5.52, "resistivity_times_mean_free_path_1e-16_ohm_m2": 8.73, "lowest_plasma_frequency_eV": 5.49, "highest_plasma_frequency_eV": 6.19, "resistivity_times_mean_free_path_along_best_axis_1e-16_ohm_m2": 7.45, "resistivity_times_mean_free_path_along_worst_axis_1e-16_ohm_m2": 9.55}, "ground_state": {"method": "r²SCAN", "program": "dft", "energy_above_hull_meV_per_atom": 50, "magnetic_order": "none"}, "notes_on_the_results": {"notes": ["The plasma frequency is 5.49 eV in the ab plane and 6.19 along c, with a root mean square of 5.73. On their own k-mesh, these sums have 0.68 states per eV and atom at the Fermi level.", "The resistivity times λ is 9.55 × 10⁻¹⁶ Ω m² in the ab plane and 7.45 along c, with a harmonic mean of 8.73."]}, "run_times": {"this_property": ["r²SCAN single point with band energies, 3 runs (4 atoms, 686 k-points): from 7 s (bands at 120 k-points) to 10 s (bands at 320 k-points) on 4 vCPUs (AMD EPYC), summing to 26 s.", "BoltzTraP2, band interpolation and Boltzmann transport, 2 runs (4 atoms, 8 bands): 8 s (120 irreducible k-points) and 10 s (294 irreducible k-points) on 4 vCPUs (AMD EPYC).", "Together these used 2.9 vCPU-minutes."]}}